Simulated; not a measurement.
{"material": "anatase TiO₂ with 2 Ge for Ti in 8 formula units, with its cations in a quasi-random order, stress-free", "wanted": "its permittivity, soft modes and gap, as a capacitor's dielectric", "series": ["anatase TiO₂ with 2 M for Ti in 8 formula units, with its cations in a quasi-random order, stress-free: M changes", "anatase TiO₂ with n times 1 Ge for Ti, with its cations in a quasi-random order, stress-free: the share changes"], "method": "Plane-wave PAW DFT in VASP 6.6.1 (a patched build, r10), at 0 K and without spin, in a neutral periodic cell, Ti₆Ge₂O₁₆. It has a cutoff of 600 eV, mostly the GW potentials, a correction for Pulay stress, and 8 k-points, moved a quarter of a step off Γ. Its cations' order is the one in that cell whose pair correlations are nearest to a random alloy's. The learned potential PET-MAD searched for distortions from 34 shaken starts, and PBEsol relaxed its lowest minimum. Each functional relaxed the atoms and the lattice itself, and went on downhill wherever a vibration at Γ was unstable, alone or with a strain, whose stiffness was taken from the learned potential. So only distortions with this cell's period were tried. Force constants are by central differences: along all 69 directions in PBEsol, and along the soft and polar ones (13 in r²SCAN+rVV10 and 13 in the LDA) in the others, with PBEsol's between the rest. Optical permittivities and Born charges are by perturbation theory, which VASP doesn't have for meta-GGAs. So each permittivity that is labelled r²SCAN+rVV10 has that functional's structure and forces, but PBEsol's optical part and Born charges on that structure. For fields of 1 MV/cm, the atoms are relaxed at fixed strain under the field's forces on their zero-field Born charges, with the symmetry that the field leaves. Gaps are on a finer mesh through Γ. A hybrid's is for the r²SCAN+rVV10 structure, as PBEsol's gap there plus the hybrid's change from it on a coarse mesh. The dielectric-dependent hybrid is PBE0 with its share of exact exchange set to 1 over PBEsol's mean optical permittivity there. In r²SCAN+rVV10 the force on an atom of Ge has a numerical ripple as it crosses the real-space grid. That was measured by sliding the whole crystal rigidly, at one k-point, and taken off the force constants, though some of it remains in the structure and in the values in a field. ", "definitions": "Permittivities are relative and at fixed strain, for one domain with classical ions at 0 K, and have no part from moving walls, hopping defects or carriers. a, b and c are the conventional axes of the ideal anatase structure, as this cell deforms them. Where it shears them, values along a, b and c are along the three perpendicular directions that lie nearest to them. A mean is a third of the trace. A numerical range is for every force constant being 0.1 eV/Å² stiffer or softer, and a permittivity is given as over a value where a direction that carries a dipole is too flat to resolve. The permittivity between two fields is the change in electric displacement over the change in field, each applied to the relaxed cell. An axis's soft mode is the lowest transverse vibration that gives at least a tenth of the ions' permittivity along it, or else the one that gives most. Where several give about a tenth, a slight change in the forces can change which that is. A negative frequency is an imaginary one. A polar distortion is one that allows a polarisation which the ions on their ideal sites wouldn't, and may be only a dopant's off-centring. Shifts are from the nearest ideal sites, less the anions' mean shift. Their polarisation has no part from the electrons, and includes that of the atoms that move around a dopant or vacancy, which isn't ferroelectricity. Space groups hold within 0.012 Å, and coordinations are Hoppe's effective ones. A cell's framework is the bonds of the cations on Ti's sites, up to 1.3 times each one's mean length. The cell counts as its phase while it keeps most of the ideal framework's bonds, gains few others, and keeps roughly its shape, so it may be tilted, distorted, or rebuilt around a dopant.", "known_errors": ["Against measurements, where the first method is judged by marks that were set beforehand. In these checks alone, a cell with any polar distortion counts as having a 1/ε of 0, since none of the measured crystals is ferroelectric.", "1/ε of rutile, anatase, SnO₂ and GeO₂ at room temperature, in r²SCAN+rVV10, PBEsol and the LDA: 7 values are off by a mean 27%, 31% and 21%, or with signs −23%, −31% and −19% (mark 20%). That misses.", "1/ε of rutile, titanates and BaZrO₃ under 50 K, in r²SCAN+rVV10, PBEsol and the LDA: 6 values are off by a mean 32%, 49% and 31%, or with signs −27%, −49% and −2.7% (mark 20%). That misses.", "1/ε between undoped oxides or their axes, in r²SCAN+rVV10, PBEsol and the LDA: 20 changes are off by 23%, 24% and 26% of their mean size (mark 50%); the sign is right in 20, 20 and 20 of 20 (mark 80%). That passes. Scored again afterwards, with each polar cell's own permittivity: 20 changes are off by 24%, 26% and 26% of their mean size; the sign is right in 20, 19 and 20 of 20.", "1/ε with doping or alloying, in rutile, perovskites and MgO, where Al in rutile has only a sign, in r²SCAN+rVV10, PBEsol and the LDA: 7 changes are off by 132%, 122% and 136% of their mean size (mark 50%); the sign is right in 8, 5 and 7 of 10 (mark 80%). That misses. Scored again afterwards, with each polar cell's own permittivity: 7 changes are off by 62%, 72% and 63% of their mean size; the sign is right in 8, 6 and 7 of 10.", "SrTiO₃'s permittivity between ±1 MV/cm at room temperature, from a fit that is probably extrapolated, and which of two directions in rutile a field lowers more, in r²SCAN+rVV10, PBEsol and the LDA: 1 value is off by 39%, 54% and 17%, or with signs 39%, 54% and 17% (mark 30%); the sign is right in 1, 1 and 1 of 1 (mark 100%). That misses.", "Undoped oxides' soft modes at room temperature, in r²SCAN+rVV10, PBEsol and the LDA: 11 values are off by a mean 17%, 27% and 15%, or with signs −14%, −27% and −9% (mark 15%). That misses.", "Undoped oxides' lattice constants at room temperature, in r²SCAN+rVV10, PBEsol and the LDA: 12 values are off by a mean 0.2%, 0.3% and 1.2%, or with signs −0.2%, −0.3% and −1.2% (mark 0.5%). That passes.", "Undoped oxides' optical permittivity, which for the first method is PBEsol's on its structure, in r²SCAN+rVV10, PBEsol and the LDA: 7 values are off by a mean 15%, 16% and 15%, or with signs 15%, 16% and 15% (mark 10%). That misses.", "Undoped oxides' gaps, mostly optical ones, in HSE06, the dielectric-dependent hybrid, r²SCAN+rVV10, PBEsol and the LDA: 18 values are off by a mean 8%, 6%, 29%, 42% and 40%, or with signs −2.6%, 3.0%, −29%, −42% and −40% (mark 10%); 11 changes are off by 38%, 20%, 38%, 48% and 43% of their mean size (mark 50%); the sign is right in 10, 11, 10, 9 and 10 of 11 (mark 80%). That passes.", "A ferroelectric cell's permittivity is that of one frozen domain. So a dopant or strain that makes it more polar can lower it here, and yet raise it at room temperature, by bringing the Curie point nearer. No such permittivity has a check against measurements.", "A finer k-mesh moved a soft mode's force constant by up to 0.1 eV/Å² in rutile, anatase and SrTiO₃, which is about 3% of a permittivity of 100, and 30% of one of 1,000. Equivalent axes can differ by as much. Four cases were repeated whole on finer meshes, which moved their gaps by under 1%.", "In the first 63 repeats in Quantum ESPRESSO, with other potentials, PBEsol's 1/ε differed by a median 3%. Soft crystals differed more: KTaO₃'s permittivity was about 330 here and 2,500 there, and BaO's 109 and 75.", "A doped cell is one arrangement, and not an average over them. So the arrangement, and the cell's shape, can decide the sign of a change, and of a trend with the share.", "The learned potential slightly favours polar forms. Of the first 135 cells that were searched again from another seed, two ended lower, by 1 and 4 meV per formula unit. "], "static_permittivity_along_a_b_c": {"r²SCAN+rVV10": [33.1, 35.2, 22.0], "PBEsol": [35.3, 37.8, 23.1], "LDA": [31.4, 32.8, 21.8]}, "mean_static_permittivity": {"r²SCAN+rVV10": 30.1, "PBEsol": 32.1, "LDA": 28.7}, "principal_static_permittivities": {"r²SCAN+rVV10": [21.4, 33.1, 35.9], "PBEsol": [22.3, 35.3, 38.6], "LDA": [21.1, 31.4, 33.6]}, "optical_permittivity_along_a_b_c": {"PBEsol on the r²SCAN+rVV10 structure": [6.06, 6.04, 5.81], "PBEsol": [6.05, 6.02, 5.81], "LDA": [6.05, 6.01, 5.79]}, "along b (the most polarisable axis in PBEsol)": {"static_permittivity's_numerical_range": {"r²SCAN+rVV10": [34.9, 35.6], "PBEsol": [37.4, 38.2], "LDA": [32.5, 33.1]}, "permittivity_between_fields_of_±1_MV_per_cm": {"r²SCAN+rVV10": 35.2, "PBEsol": 37.6, "LDA": 32.7}, "polarisation_gained_in_each_field_uC_per_cm2": {"r²SCAN+rVV10": [3.03, 3.03], "PBEsol": [3.24, 3.24], "LDA": [2.81, 2.81]}, "energy_stored_in_each_field_J_per_cm3": {"r²SCAN+rVV10": [1.51, 1.51], "PBEsol": [1.62, 1.62], "LDA": [1.4, 1.4]}}, "soft_mode_along_a_b_c_per_cm": {"r²SCAN+rVV10": [191, 210, 324], "PBEsol": [190, 200, 305], "LDA": [204, 205, 322]}, "its_share_of_the_ions'_permittivity": {"r²SCAN+rVV10": [0.19, 0.14, 0.12], "PBEsol": [0.19, 0.13, 0.11], "LDA": [0.16, 0.11, 0.11]}, "the_cell's_lowest_and_highest_optical_vibration_per_cm": {"PBEsol": [67, 810]}, "gap_eV": {"r²SCAN+rVV10": 2.53, "PBEsol": 2.14, "LDA": 2.11, "HSE06": 3.74, "dielectric-dependent hybrid": 3.69}, "dielectric-dependent_hybrid's_share_of_exact_exchange": 0.167, "space_group": {"r²SCAN+rVV10": "C2/m", "PBEsol": "C2/m", "LDA": "C2/m"}, "a_b_c_A": {"r²SCAN+rVV10": [3.741, 3.754, 9.49], "PBEsol": [3.737, 3.755, 9.541], "LDA": [3.708, 3.725, 9.461]}, "angles_deg": {"r²SCAN+rVV10": [89.8, 90.0, 90.0], "PBEsol": [89.8, 90.0, 90.0], "LDA": [89.8, 90.0, 90.0]}, "volume_per_formula_unit_A3": {"r²SCAN+rVV10": 33.31, "PBEsol": 33.48, "LDA": 32.67}, "mean_polar_shift_of_Ti_along_a_b_c_A": {"r²SCAN+rVV10": [0.0, 0.0, 0.0], "PBEsol": [0.0, 0.0, 0.0], "LDA": [0.0, 0.0, 0.0]}, "what_explains_them_in_r²SCAN+rVV10": {"by_element": {"Ti": {"mean_bond_A": 1.943, "shortest_bond_A": 1.915, "coordination": 6.0, "largest_shift_A": 0.03, "mean_PBEsol_born_charge_along_a_b_c_e": [6.02, 6.08, 5.45]}, "Ge": {"mean_bond_A": 1.894, "shortest_bond_A": 1.883, "coordination": 6.0, "largest_shift_A": 0.05, "mean_PBEsol_born_charge_along_a_b_c_e": [4.94, 4.97, 4.65]}, "O": {"largest_shift_A": 0.1, "mean_PBEsol_born_charge_along_a_b_c_e": [-2.87, -2.9, -2.62]}}, "framework's_bonds": {"ideal": 48, "lost": 0, "new": 0}, "valence_edge": {"over_the_mean_potential_at_the_oxygen_cores_eV": 122.49, "elements'_shares": {"O": 0.97}}, "conduction_edge": {"over_the_mean_potential_at_the_oxygen_cores_eV": 125.02, "elements'_shares": {"Ti": 0.98}}}, "changes": {"from": "anatase TiO₂, stress-free", "1000 over the mean static permittivity": {"r²SCAN+rVV10": 12.2, "PBEsol": 11.9, "LDA": 12.5, "methods_agree_on_the_sign": "yes"}, "the permittivity between fields of ±1 MV/cm along the most polarisable axis": {"r²SCAN+rVV10": -22.1, "PBEsol": -25.0, "LDA": -20.4, "methods_agree_on_the_sign": "yes"}, "the gap, in eV": {"r²SCAN+rVV10": -0.02, "PBEsol": 0.0, "LDA": 0.0, "HSE06": 0.05, "dielectric-dependent hybrid": 0.19, "methods_agree_on_the_sign": "too close to tell"}}, "r²SCAN+rVV10_structure": {"cell_A": [[3.741, 3.754, 0.006], [3.741, -3.754, -0.006], [0.0, -0.014, -9.49]], "fractional_positions": {"Ti": "0.0002 0.4983 0.5020; 0.5017 0.9998 0.5020; 0.2498 0.2517 0.2480; 0.0039 0.9961 0.9983; 0.2461 0.7539 0.7517; 0.7483 0.7502 0.2480", "Ge": "0.7468 0.2532 0.7544; 0.5032 0.4968 0.9956", "O": "0.9972 0.4978 0.2927; 0.9950 0.4975 0.7122; 0.9962 0.0038 0.7913; 0.5022 0.0028 0.2927; 0.2550 0.2525 0.0378; 0.2528 0.2522 0.4573; 0.5025 0.0050 0.7122; 0.9996 0.0004 0.2040; 0.2504 0.7496 0.5460; 0.2538 0.7462 0.9587; 0.5016 0.4984 0.7959; 0.7510 0.2490 0.5526; 0.7475 0.7450 0.0378; 0.7478 0.7472 0.4573; 0.7484 0.2516 0.9541; 0.4990 0.5010 0.1974"}}, "run_times": ["a search with the learned potential PET-MAD (24 atoms): 72 s on 16 vCPUs (AMD EPYC).", "PBEsol relaxation in VASP, 2 runs (24 atoms): 167 to 187 s each on 16 vCPUs (AMD EPYC).", "PBEsol forces on displaced atoms in VASP, 2 runs (24 atoms): 1,186 to 1,605 s each on 16 vCPUs (AMD EPYC).", "r²SCAN+rVV10 relaxation in VASP (24 atoms): 1,028 s on 16 vCPUs (AMD EPYC).", "PBEsol permittivity and Born charges by perturbation theory in VASP, 2 runs (24 atoms): 527 to 612 s each on 16 vCPUs (AMD EPYC).", "r²SCAN+rVV10 forces on displaced atoms in VASP, 2 runs (24 atoms): 1,058 to 1,099 s each on 16 vCPUs (AMD EPYC, Intel Xeon).", "r²SCAN+rVV10 forces on a crystal that slides across the grid in VASP (24 atoms): 648 s on 16 vCPUs (Intel Xeon).", "r²SCAN+rVV10 relaxation under constant forces in VASP (24 atoms): 563 s on 16 vCPUs (AMD EPYC).", "r²SCAN+rVV10 levels on a fine mesh in VASP (24 atoms): 805 s on 16 vCPUs (AMD EPYC).", "PBEsol relaxation under constant forces in VASP (24 atoms): 138 s on 16 vCPUs (Intel Xeon).", "PBEsol levels on a fine mesh in VASP, 2 runs (24 atoms): 172 to 300 s each on 16 vCPUs (AMD EPYC, Intel Xeon).", "LDA relaxation in VASP (24 atoms): 308 s on 16 vCPUs (AMD EPYC).", "LDA forces on displaced atoms in VASP (24 atoms): 676 s on 16 vCPUs (AMD EPYC).", "LDA permittivity and Born charges by perturbation theory in VASP (24 atoms): 603 s on 16 vCPUs (AMD EPYC).", "LDA relaxation under constant forces in VASP (24 atoms): 112 s on 16 vCPUs (AMD EPYC).", "LDA levels on a fine mesh in VASP (24 atoms): 326 s on 16 vCPUs (AMD EPYC).", "HSE06 single point in VASP (24 atoms): 472 s on 32 vCPUs (Intel Xeon).", "dielectric-dependent hybrid single point in VASP (24 atoms): 430 s on 32 vCPUs (Intel Xeon)."]}